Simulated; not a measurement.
{"fragment": "Al(CH3)2Cl", "formula": "AlC2H6Cl", "face": "Rh(111)", "about": "Part of a network of reactions for the thermal atomic layer deposition of Rh on itself. The slab was cut from the crystal at rev-vdW-DF2's lattice (a = 3.811 Å), and is 6.6 Å thick, with its lowest 50% of atoms held. In rev-vdW-DF2's tests of this slab with Cl, CO and an adatom, a finer k-mesh than the energies' moved an energy of adsorption by up to 0.01 eV (0.6%), a wider cell (where the site was the same) by 0.04 eV (2.1%), and more held layers by 0.06 eV (3.0%), where the percentages are of those energies' mean size. The clean slab has no moment in rev-vdW-DF2, but r²SCAN+rVV10 has a magnetic state that is 3 meV an atom lower, which isn't used.", "method": "Plane-wave PAW DFT. rev-vdW-DF2 made the structures and vibrations, from starts that learned potentials proposed, and r²SCAN+rVV10, optB88-vdW and RPBE are single points on those structures. optB88-vdW is close kin to rev-vdW-DF2, so their agreement shows little, and RPBE has no dispersion, so it binds large fragments too weakly. A star marks what is adsorbed. Each fragment is alone in its cell on a clean face, where a film that grows is crowded and rough. Energies are electronic, with no zero-point energy unless they say so. The slab is Rh64, with its lowest 32 atoms held, in a cell of 1.01 nm² by 25 Å, with a dipole correction. Its k-mesh is 2×2 shifted for structures and 3×3 shifted for energies, which are extrapolated from a Gaussian smearing of 0.2 eV. Each energy had a search for lower electronic states. rev-vdW-DF2's also tested for a magnet, and the other methods have spin only where it found one. Free molecules and solids were relaxed in rev-vdW-DF2 too, in cells and meshes of their own, and each method has one cutoff for them and the slab. Atoms count as bonded within 1.22 times the sum of their covalent radii plus 0.1 Å, and hollows of different stacking aren't told apart. Wavenumbers are with the slab held still, so by the reduced mass the stretch of a bond to one of its atoms is too low, by up to about half where that atom is much the lighter.", "search": "The learned potential PET-MAD relaxed 112 starts, which were made by bringing the free molecule down onto the face, and as that could put its centre on the slab, 48 more that were docked. It then tried 64 changes to the lowest. Another learned potential relaxed 144 more starts. DFT relaxed 6 of the proposed structures.", "known_errors": ["Against 9 binding energies of H, O and small molecules on Ru, Rh and Ir, derived from measurements, the mean absolute error was 0.33 eV (29% of the mean size) in rev-vdW-DF2, 0.49 (43%) in r²SCAN+rVV10, 0.33 (29%) in optB88-vdW and 0.29 (25%) in RPBE. In rev-vdW-DF2, all of them were too strong. RPBE's error is mostly that of NH₃ and two alkanes, which it binds too weakly or not at all. In rev-vdW-DF2, 7 differences between them of over 0.2 eV (0.61 on average) were 25% off, and 100% had the right sign. So rev-vdW-DF2 missed our pass mark (0.2 eV and 25%, with differences under 50% off and 85% right in sign). Trends between faces are barely tested. No measured case had a halogen, a precursor or a large ligand, or was on Mo or a compound.", "In all 26 whole reactions that were checked against tabulated enthalpies (of metal halides, carbonyls and RuO₄), all four methods put the way from the gaseous precursor to the film too far uphill, by a mean 1.6 to 1.9 eV a molecule (47% to 57% of the mean size). Their spread doesn't show this error, and how it's shared among the steps is unknown.", "A random 75 early fragments were searched again, about three times as hard and from another seed. In rev-vdW-DF2 that found a state over 0.1 eV lower (3% of a mean formation energy) in 6 of them, by at most 0.8 eV. The larger ones among them had had about 50 to 65 starts on PET-MAD, where later ones have 112."], "first_starts_that_became_something_else_on_PET-MAD": {"Al(CH3)Cl* + CH3*": 11, "Al(CH3)2* + Cl*": 3, "Al(CH3)* + CH3* + Cl*": 1}, "adsorption_energy_eV": {"reaction": "Al(CH3)2Cl(g) → Al(CH3)2Cl*", "rev-vdW-DF2": -1.97, "r²SCAN+rVV10": -2.44, "optB88-vdW": -1.91, "RPBE": -0.66, "range": "1.78 eV, 102% of their mean size (0.53 eV without RPBE)", "signs": "agree"}, "formation_energy_eV": {"reaction": "Al(solid) + 2 CH4(g) + HCl(g) → Al(CH3)2Cl* + 1.5 H2(g)", "rev-vdW-DF2": -1.83, "r²SCAN+rVV10": -2.21, "optB88-vdW": -1.98, "RPBE": -0.41, "range": "1.80 eV, 112% of their mean size (0.38 eV without RPBE)", "signs": "agree"}, "desorption": {"about": "Whole, by detailed balance with an ideal gas, assuming that every collision sticks with no barrier, on 15 sites a nm². It may react sooner. The adsorbate's atoms vibrate harmonically on a rigid slab, with imaginary modes and those under 50 cm⁻¹ raised to that, which understates the entropy of what is loosely bound.", "°C": [200, 300, 400], "rev-vdW-DF2_zero_point_change_on_adsorbing_eV": 0.01, "free_energy_of_adsorption_at_10_Pa_eV": {"rev-vdW-DF2": [-0.6, -0.32, -0.04], "r²SCAN+rVV10": [-1.06, -0.78, -0.51], "optB88-vdW": [-0.53, -0.26, 0.02], "RPBE": [0.72, 1.0, 1.27]}, "log10_rate_constant_per_s": {"rev-vdW-DF2": [-2.5, 1.1, 3.5], "r²SCAN+rVV10": [-7.4, -3.0, 0.0], "optB88-vdW": [-1.8, 1.6, 4.0], "RPBE": [11.6, 12.6, 13.4], "range": [19.0, 15.6, 13.4], "range_without_RPBE": [5.6, 4.6, 4.0]}}, "in_rev-vdW-DF2": {"bonded": "Al to 3 Rh; C to 1 Rh (×2)", "bonds_to_the_slab_Å": {"Al1–Rh(s)": [2.45, 2.46, 2.46], "C2–Rh(s)": [2.18], "C6–Rh(s)": [2.18]}, "own_bonds_Å": {"Al1–C2": 2.27, "Al1–C6": 2.27, "Al1–Cl10": 2.13}, "bader_charge_e": 0.69, "bader_charges_e": {"Al1": 2.19, "C2": -0.41, "C6": -0.41, "Cl10": -0.8}, "work_function_eV": {"clean": 5.43, "with_it": 5.22}, "d_band_centre_of_the_bonded_atoms_when_clean_eV": -1.77, "largest_move_of_a_slab_atom_Å": 0.21, "wavenumbers_cm-1": "40 49 80 95 105 129 192 203 221 224 268 405 406 521 631 639 702 720 1207 1222 1343 1359 1390 1410 2815 2829 2893 2895 3011 3012", "structure_Å": "Al1 0.00 0.00 1.97; C2 2.07 -0.87 2.31; H3 1.93 -1.89 2.67; H4 1.75 -0.20 3.14; H5 3.15 -0.63 2.26; C6 0.26 2.23 2.31; H7 -0.71 2.62 2.66; H8 0.99 3.05 2.26; H9 0.67 1.62 3.15; Cl10 -1.01 -0.59 3.75; Rh(s) -1.26 -0.72 -0.01; Rh(s) 0.14 1.70 0.19; Rh(s) 1.55 -0.73 0.20"}, "doubts": ["Some of these results are doubtful; see the notes after them."], "notes_on_the_results": {"doubts": ["In DFT 5 of its 6 starts didn't stay whole, and the lowest of those became Al(CH3)Cl* + CH3*, so this minimum may be a high and short-lived one, whose energy is no guide to how strongly the face binds it."]}, "run_times": ["a search for a fragment's poses with the learned potential PET-MAD (74 atoms): 898 s on 16 vCPUs (AMD EPYC).", "relaxations with a learned potential, and not DFT (74 atoms): 28 s on one shared H100.", "rev-vdW-DF2 relaxation of a slab, 7 runs (64 to 74 atoms): 27 to 636 s each on 16 vCPUs (AMD EPYC, Intel Xeon).", "rev-vdW-DF2 single point on a slab, with a search for lower electronic states, 3 runs (64 to 74 atoms): 18 to 678 s each on 16 vCPUs (AMD EPYC, Intel Xeon).", "r²SCAN+rVV10 single point on a slab, with a search for lower electronic states, 2 runs (64 to 74 atoms): 101 to 179 s each on 16 vCPUs (AMD EPYC).", "optB88-vdW single point on a slab, with a search for lower electronic states, 2 runs (64 to 74 atoms): 40 to 111 s each on 16 vCPUs (AMD EPYC, Intel Xeon).", "RPBE single point on a slab, with a search for lower electronic states, 2 runs (64 to 74 atoms): 29 to 82 s each on 16 vCPUs (AMD EPYC, Intel Xeon).", "rev-vdW-DF2 force constants of an adsorbate by finite differences in the DFT code, 2 runs (74 atoms): 452 to 706 s each on 16 vCPUs (AMD EPYC, Intel Xeon)."]}